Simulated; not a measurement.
{"formula": "YNiSi3", "space_group": "I4mm", "property": "plasma frequency and Fermi velocity", "method": {"name": "r²SCAN", "program": "The DFT code and BoltzTraP2 26.3.1", "known_error": "In our tests on 28 metals, its plasma frequencies missed the measured ones by 13% in the median and were mostly too high, most of all in the magnets Fe and FeSn, at 1.7 and 2.6 times the measured."}, "notes": ["BoltzTraP2 interpolated the bands from 625 irreducible k-points. The sums over the Fermi surface are at 300 K, without spin–orbit coupling. The plasma frequency is Drude's, unscreened. All electrons are taken to have one mean free path λ, which isn't calculated. Correlations that make electrons heavier are left out."], "values": {"plasma_frequency_eV": 5.09, "rms_fermi_velocity_1e5_m_per_s": 7.9, "resistivity_times_mean_free_path_1e-16_ohm_m2": 16.3, "lowest_plasma_frequency_eV": 3.42, "highest_plasma_frequency_eV": 5.74, "resistivity_times_mean_free_path_along_best_axis_1e-16_ohm_m2": 13.5, "resistivity_times_mean_free_path_along_worst_axis_1e-16_ohm_m2": 27.5}, "structure": {"cell": {"a": 4.105, "c": 9.313}, "sites": [["Y", "2a", 0, 0, 0], ["Ni", "2a", 0, 0, 0.3499], ["Si", "2a", 0, 0, 0.5904], ["Si", "4b", 0, 0.5, 0.2429]], "relaxed_in": "r²SCAN", "starting_structure": "a calculated one from the Open Quantum Materials Database"}, "ground_state": {"method": "r²SCAN", "program": "dft", "energy_above_hull_meV_per_atom": 98, "magnetic_order": "none"}, "notes_on_the_results": {"notes": ["The plasma frequency is 5.74 eV in the ab plane and 3.42 along c, with a root mean square of 5.09. On their own k-mesh, these sums have 0.25 states per eV and atom at the Fermi level.", "The resistivity times λ is 13.5 × 10⁻¹⁶ Ω m² in the ab plane and 27.5 along c, with a harmonic mean of 16.3.", "The remaining notes are on the crystal's structure and ground state.", "The crystal lies 98 meV per atom above another structure of this formula, one from the Materials Project in space group Cmmm."]}, "run_times": {"this_property": ["r²SCAN single point with band energies, 4 runs (5 atoms, 600 k-points): from 10 s (bands at 100 k-points) to 26 s (bands at 320 k-points) on 4 vCPUs (Intel Xeon), summing to 78 s.", "r²SCAN single point with band energies (5 atoms, 600 k-points, bands at 625 k-points): 11 s on 16 vCPUs (Intel Xeon).", "BoltzTraP2, band interpolation and Boltzmann transport, 3 runs (5 atoms, 4 bands): from 7 s (100 irreducible k-points) to 8 s (625 irreducible k-points) on 4 vCPUs (AMD EPYC), summing to 23 s.", "Together these used 9.7 vCPU-minutes."]}}